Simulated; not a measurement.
{"title": "Selective deposition: a molecule's loss from a full layer of EtOH [ethanol] on amorphous HfO₂ with 6.7 OH per nm², by heat", "notation": "A star marks what is bound to the surface. Where an atom or a bond is called the face's, it may be the layer's.", "scope": "Only a few sorts of loss were searched, and “the by-product” is whatever leaves the layer. The molecule's going back as it came isn't among them. A step that takes a proton of the face's was tried only for a molecule with one nearby. No other isomer of what leaves was searched.", "series": [{"series": "Selective deposition: a molecule's loss from a layer of EtOH [ethanol] on each surface, by heat", "what_changes": "the surface"}, {"series": "Selective deposition: a molecule's loss from a layer of each inhibitor on amorphous HfO₂ with 6.7 OH per nm², by heat", "what_changes": "the inhibitor"}], "method": {"slab": "The slab was cut from a glass that the learned potential PET-MAD-S 1.6 quenched from the melt, and that r²SCAN+rVV10 relaxed to zero stress. Its lower part is held, and carries three split water molecules. That potential placed the water, and annealed the slab, and r²SCAN+rVV10 then chose among several forms. It carries a layer of C₂H₅O from EtOH, held by O–Hf bonds, in place of some of the face's OH (EtOH + OH* → C₂H₅O* + H₂O), with 7 in the cell, or 5.9 per nm². Learned potentials proposed that packing, and it's full by our own criterion. For each sort of loss up to three molecules were tried, from the half that the potential finds better held (or the nearest pairs, for a disulfide), and the easiest is given. A weaker one may go sooner, and the last ones later. For this record DFT relaxed all but the 49 held atoms of the slab's 147 (Hf₂₈C₁₄H₄₂O₆₃), in a periodic cell of 11.05 by 10.82 Å at 92° (1.19 nm²) that is 32.5 Å high.", "dft": "Plane-wave PAW DFT, with a cutoff of 540 eV (around which the plane waves fade out), the Γ point alone, Gaussian smearing of 0.01 eV and a dipole correction. Each gas is one molecule in a box, at the same cutoff. Structures were converged on r²SCAN+rVV10's own forces, to 0.03 eV/Å unless a doubt says otherwise, by our optimiser, in which a learned potential only chooses the next point. Each energy is then a single point with a search for lower electronic states, magnetic ones included. The values in HSE06-D3(BJ), optB88-vdW, rev-vdW-DF2 and ωB97M-V are such single points on r²SCAN+rVV10's structures, and not those methods' own minima or saddles.", "search_for_reactions": "The sorts of reaction were chosen by rule, from the molecule's groups and the face's sites. Each was searched with the potential PET-MAD (PET-MAD-S 1.6, learned from r²SCAN without spin), with D3(BJ) added, from many conformers at a few sites of each kind, by climbing from half-made bonds and by driving them. DFT followed the likeliest paths of the likeliest sorts, going by their tops and by how firmly their products are held. A product is its own path's, and a lower one may lie at another site. A saddle has a negative curvature in DFT, and was followed down on both sides. No barrier was searched for between the layer and a path's own start. A lower path, or another reaction altogether, may exist.", "warnings": "The optimiser's points go through the program's interface for dynamics, which can warn of a trajectory's energy whenever the search jumps to an unrelated structure. A real change of electronic state at a given structure shows against its single point, and is then listed as a doubt.", "states": "All of these are r²SCAN+rVV10's, unless a key names another method. An atom's number is its place in the cell, and a bonded neighbour is any atom within about 1.3 times the sum of the covalent radii, which at a saddle can be a mere contact. Energies count from the surface before the step, with any arriving gas far away. An imaginary wavenumber is from DFT's curvature along a direction that the optimiser's model gave, so its size is a lower limit. A slab's gap and edges are those of the whole thin slab at its k-points, surface states and underside included, so they aren't the material's own. Where a molecule has no bound empty level, its LUMO is a state of its box. The dipole is the whole cell's, and is positive where its positive end is on top. Lists of vibrations hold the other atoms still, and so can give a smaller imaginary one. Positions are those of the molecule and the atoms that hold it, with the vacuum along +z."}, "known_errors": ["This method's transition states missed our check against measurements: r²SCAN+rVV10 put 18 of 19, mostly of small molecules on silicon and metals, lower against the gas than experiments do, and was off by 0.38 eV on average (76% of their mean size, or 3.7 decades in a rate at 250 °C), and rev-vdW-DF2 by 0.30 eV (59%). A second check judged r²SCAN+rVV10's mean errors by pass marks that we fixed beforehand. Its measurements are mostly of small molecules, and its desorptions mostly of weakly bound ones, near 200 K. The 55 free-energy barriers to desorption from metals were 22% off, mostly too high, which passes, but is no better than guessing one value for all (rev-vdW-DF2 was 30% off, mostly too low, and misses). Without Au and Ag r²SCAN+rVV10's error is 32%, which would miss. The 31 on bare oxides and graphite were 18% off, which passes (rev-vdW-DF2 was 29% off, and misses). The 20 prefactors of desorption were 1.5 decades off, mostly too high, which only just passes, but is no better than guessing one value for all. The 16 free-energy barriers to a first reaction on metals were 26% off, mostly too low, which misses (rev-vdW-DF2 was 26% off, mostly too low, and misses). The 14 free-energy barriers to a layer's decomposition on metals were 51% off, mostly too high, which misses, and is no better than guessing one value for all (rev-vdW-DF2 was 50% off, and misses). The worst was four times too high, in a perfect layer that left its fragments no free site, and 3 more layers gave no value. The 10 chances that a precursor reacts at a collision were 4.2 decades off, too high in 8, which misses, and is no better than guessing one value for all (rev-vdW-DF2 was 4.0 decades off, too high in 8, and misses). About half of those references are our estimates from the dose that saturates a face, whereas the calculation is for its best site. The 12 chances that H₂ or CH₄ reacts at a collision with a metal were 1.6 decades off, too high in 12, which passes (rev-vdW-DF2 was 1.0 decades off, too high in 10, and passes). The 43 full layers' densities were 27% off, which misses. On metals the outcome was right for 42 of 43 molecules that react on heating, and 18 of 27 that leave whole, which misses. Another 5 of its slowest cases hadn't ended. No rate was checked for a precursor of Mo, Ru or Hf, on a native oxide, or for any precursor on a layer.", "Outside the rates, energies are electronic ones, extrapolated to no smearing, with no zero-point, thermal or entropy terms and no spin–orbit coupling. They hold for this slab and coverage, and the slab's size wasn't varied for this case.", "The layer is one small, perfect patch, and its neighbours' rearranging adds noise to every energy. A molecule beside a gap, a step or an earlier loss may go much sooner. One that has made further bonds to the face or to its neighbours, which this layer leaves out, may go much later.", "These are calculated steps on ideal slabs, and no forecast of whether or where a film grows, even where the methods agree. A rule that we built on such steps called 22 of 50 published cases of selective deposition rightly (44%), where always saying “no selectivity” gets 25."], "doubts": ["This is one patch of 1.2 nm² of one glass, whose sites differ from each other and from other patches'."], "reactions": [{"sort": "leaving with a proton of the face's", "equation": "C₂H₅O* + H* → EtOH", "reacting_bonds": {"where_the_path's_search_began": "with the proton of an OH bonded to two Hf, for the second molecule that was tried", "bonds_to_form": ["H91–O142"], "bonds_to_break": ["O70–H91"], "bonds_free_to_break_or_stay": ["O142–Hf71"]}, "outcome": "One saddle was found on the path.", "values": [{"quantity": "energy of the highest saddle, from the surface before it", "eV": {"r²SCAN+rVV10": 0.56, "HSE06-D3(BJ)": 0.57, "optB88-vdW": 0.5, "rev-vdW-DF2": 0.48, "ωB97M-V": 0.62}, "agreement": "The slab's 5 methods with dispersion agree on the sign, and span 0.14 eV, or 25% of r²SCAN+rVV10's value."}, {"quantity": "reaction energy with all the products on the surface, from the surface before it", "eV": {"r²SCAN+rVV10": 0.19, "HSE06-D3(BJ)": 0.21, "optB88-vdW": 0.13, "rev-vdW-DF2": 0.15, "ωB97M-V": 0.15}, "agreement": "The slab's 5 methods with dispersion agree on the sign, and span 0.08 eV, or 42% of r²SCAN+rVV10's value."}, {"quantity": "reaction energy with the by-product in the gas, from the surface before it", "eV": {"r²SCAN+rVV10": 1.13, "HSE06-D3(BJ)": 1.08, "optB88-vdW": 1.02, "rev-vdW-DF2": 0.88, "ωB97M-V": 1.12}, "agreement": "The slab's 5 methods with dispersion agree on the sign, and span 0.25 eV, or 22% of r²SCAN+rVV10's value."}, {"quantity": "desorption energy of the by-product, which includes the surface's relaxation afterwards, with no barrier searched for", "eV": {"r²SCAN+rVV10": 0.94, "HSE06-D3(BJ)": 0.86, "optB88-vdW": 0.89, "rev-vdW-DF2": 0.73, "ωB97M-V": 0.97}, "agreement": "The slab's 5 methods with dispersion agree on the sign, and span 0.24 eV, or 26% of r²SCAN+rVV10's value."}], "states": [{"state": "the path's start", "is": "a minimum", "energy_eV": 0.37, "lengths_Å": {"H91–O142": 1.66, "O70–H91": 0.99, "O142–Hf71": 2.09}}, {"state": "the saddle", "is": "a saddle", "energy_eV": 0.56, "lengths_Å": {"H91–O142": 1.2, "O70–H91": 1.22, "O142–Hf71": 2.21}, "angles_deg": {"O70–H91–O142": 139, "Hf71–O142–H91": 75}, "imaginary_wavenumber_per_cm": 948, "bonded_neighbours_Å": {"O70": "H91 1.22, Hf55 2.02, Hf71 2.07", "Hf71": "O56 2.03, O78 2.07, O70 2.07, O61 2.09, O67 2.18, O142 2.21, H91 2.23", "H91": "O142 1.20, O70 1.22, Hf71 2.23", "O142": "H91 1.20, C141 1.41, Hf71 2.21"}, "bader_charges_e": {"O70": -1.31, "Hf71": 2.71, "H91": 0.62, "O142": -1.25}, "gap_eV": {"r²SCAN+rVV10": 4.34, "HSE06-D3(BJ)": 5.39}, "dipole_e_Å": 0.79}, {"state": "the path's end", "is": "a minimum", "energy_eV": 0.19, "lengths_Å": {"H91–O142": 0.97, "O70–H91": 2.14, "O142–Hf71": 2.35}, "bonded_neighbours_Å": {"O70": "Hf55 1.96, Hf71 1.96", "Hf71": "O70 1.96, O56 2.01, O61 2.09, O78 2.11, O67 2.19, O142 2.35", "H91": "O142 0.97", "O142": "H91 0.97, C141 1.44, Hf71 2.35"}, "bader_charges_e": {"O70": -1.29, "Hf71": 2.7, "H91": 0.61, "O142": -1.19}, "gap_eV": {"r²SCAN+rVV10": 4.31, "HSE06-D3(BJ)": 5.15}, "dipole_e_Å": 0.94}, {"state": "the surface after the step", "is": "a minimum", "bonded_neighbours_Å": {"O70": "Hf71 1.93, Hf55 2.00", "Hf71": "O70 1.93, O56 1.97, O61 2.08, O78 2.09, O67 2.19"}, "bader_charges_e": {"O70": -1.3, "Hf71": 2.66}, "gap_eV": {"r²SCAN+rVV10": 4.28, "HSE06-D3(BJ)": 5.37}, "band_edges_from_the_vacuum_eV": {"r²SCAN+rVV10": {"highest_filled": -5.47, "lowest_empty": -1.19}, "HSE06-D3(BJ)": {"highest_filled": -6.17, "lowest_empty": -0.8}}, "dipole_e_Å": 0.65}, {"state": "the leaving gas", "is": "a molecule of C₂H₆O", "lengths_Å": {"H91–O142": 0.96}, "bonded_neighbours_Å": {"H91": "O142 0.96", "O142": "H91 0.96, C141 1.43"}, "bader_charges_e": {"H91": 0.56, "O142": -1.11}, "homo_lumo_gap_eV": {"r²SCAN+rVV10": 6.34, "HSE06-D3(BJ)": 6.96}}], "vibrations_at_its_top": {"method": "r²SCAN+rVV10, harmonic, with imaginary wavenumbers written as negative", "moving_atoms": "C2H6HfO2", "zero_point_energy_less_the_reactants_eV": -0.12, "wavenumbers_per_cm": [3110, 3094, 3021, 3018, 2977, 1811, 1490, 1474, 1469, 1403, 1376, 1326, 1178, 1136, 1099, 1086, 916, 792, 713, 500, 431, 359, 290, 251, 216, 188, 174, 147, 140, 103, 95, 83, -946]}, "positions_Å": {"the saddle": "Hf55 4.18 4.96 16.99; O56 6.77 6.85 13.45; O61 8.29 4.71 14.85; O67 7.85 8.69 14.93; O70 5.85 5.94 16.41; Hf71 7.49 6.58 15.32; O78 9.52 6.83 15.56; H91 6.57 6.28 17.33; C140 9.26 5.43 18.63; C141 8.62 6.80 18.49; O142 7.61 6.86 17.50; H143 9.66 5.09 17.67; H144 8.55 4.69 19.00; H145 10.09 5.49 19.34; H146 8.20 7.11 19.45; H147 9.39 7.53 18.22", "the surface after the step": "Hf55 4.37 5.05 16.92; O56 6.74 6.86 13.40; O61 8.31 4.70 14.81; O67 7.82 8.68 14.93; O70 6.01 6.09 16.44; Hf71 7.44 6.54 15.22; O78 9.47 6.82 15.65"}}], "other_sorts_that_were_searched": [{"sort": "loss of an alkene", "equation": "C₂H₅O* → C₂H₄ + O* + H*", "outcome": "The potential ranked it behind those above, so DFT didn't follow it."}], "rates": {"about": "Rates are by transition-state theory, from each named method's energies on r²SCAN+rVV10's structures, with a value for each temperature. The spread is the range of the methods' logarithms. rev-vdW-DF2 and optB88-vdW are close kin, so their agreement shows little. Gases are ideal, with their translation, rigid rotation, symmetry number and spin. Calculated vibrations are r²SCAN+rVV10's harmonic ones, of the whole molecule and of the surface's light atoms that it engages. A small imaginary one counts as real, and any under 50 cm⁻¹ is raised to that. Every site is taken to cover 0.2 nm², to match the calculated one, to ignore its neighbours and to trap each molecule that strikes it while it's empty. Desorption follows from that by detailed balance. “At once” marks a constant over kT/h, about 10¹³ s⁻¹, where this theory fails and no spread is given. A reaction's rate is how fast an unreacted site is converted for good, if that were its only reaction. A layer's group that leaves as a molecule counts as lost only once it's in the gas. Tunnelling, other conformers and a weakly bound molecule's free gliding are left out, so the spread isn't the whole error. These are single steps on an ideal face, and not rates of growth.", "celsius": [150, 250, 350, 450], "reactions": [{"equation": "C₂H₅O* + H* → EtOH", "vibrations": "calculated", "over_its_transition_state": {"log10_prefactor_per_second_at_250_C": 13.7, "arrhenius_activation_energy_eV_at_250_C": {"r²SCAN+rVV10": 0.48, "rev-vdW-DF2": 0.41, "optB88-vdW": 0.43, "HSE06-D3(BJ)": 0.49, "ωB97M-V": 0.55}, "log10_rate_constant_per_second": {"r²SCAN+rVV10": [8.0, 9.0, 9.8, 10.3], "rev-vdW-DF2": [8.9, 9.8, 10.4, 10.9], "optB88-vdW": [8.6, 9.6, 10.2, 10.7], "HSE06-D3(BJ)": [7.8, 8.9, 9.7, 10.3], "ωB97M-V": [7.2, 8.4, 9.3, 9.9], "spread": [1.7, 1.4, 1.1, 1.0]}}, "log10_reverse_rate_constant_per_second": {"r²SCAN+rVV10": [9.8, 10.3, 10.7, 11.0], "rev-vdW-DF2": [10.2, 10.7, 11.0, 11.3], "optB88-vdW": [9.7, 10.3, 10.7, 11.0], "HSE06-D3(BJ)": [10.0, 10.5, 10.8, 11.1], "ωB97M-V": [8.6, 9.4, 9.9, 10.3], "spread": [1.6, 1.3, 1.1, 1.0]}, "desorption_of_its_by_product": {"log10_prefactor_per_second_at_250_C": 17.3, "arrhenius_activation_energy_eV_at_250_C": {"r²SCAN+rVV10": 0.83, "rev-vdW-DF2": 0.61, "optB88-vdW": 0.77, "HSE06-D3(BJ)": 0.75, "ωB97M-V": 0.85}, "log10_rate_constant_per_second": {"r²SCAN+rVV10": [7.5, 9.4, 10.6, 11.5], "rev-vdW-DF2": [10.0, 11.4, 12.4, 13.0], "optB88-vdW": [8.1, 9.8, 11.0, 11.9], "HSE06-D3(BJ)": [8.4, 10.1, 11.3, 12.1], "ωB97M-V": [7.1, 9.1, 10.4, 11.3], "spread": [2.9, 2.3, 2.0, 1.7]}}, "log10_rate_per_site_per_second": {"r²SCAN+rVV10": [5.6, 8.0, 9.4, 10.2], "rev-vdW-DF2": [8.4, 9.7, 10.4, 10.9], "optB88-vdW": [6.9, 8.9, 10.0, 10.6], "HSE06-D3(BJ)": [6.2, 8.4, 9.5, 10.2], "ωB97M-V": [5.7, 7.9, 9.1, 9.8], "spread": [2.8, 1.8, 1.3, 1.1]}}]}, "notes_on_the_results": {"doubts": ["The step C₂H₅O* + H* → EtOH uses up a cell's 1 remaining acidic H, so by itself it can take at most 1 of its 7 molecules, and only thins the layer."]}, "run_times": ["r²SCAN+rVV10 relaxation, with the learned potential PET-MAD choosing the steps, 2 runs (138 to 147 atoms): 67 to 88 s each on 16 vCPUs (AMD EPYC).", "r²SCAN+rVV10 single point, with a search for lower electronic states, 6 runs (138 to 147 atoms): 150 to 199 s each on 16 vCPUs (AMD EPYC).", "search for the step's paths with the learned potential PET-MAD and D3(BJ), 2 runs (147 atoms): 2,864 to 4,868 s each on 32 vCPUs (AMD EPYC, Intel Xeon).", "r²SCAN+rVV10 search for saddles and their ends in the DFT code, with the learned potential PET-MAD choosing the steps (147 atoms): 936 s on 16 vCPUs (AMD EPYC).", "r²SCAN+rVV10 relaxation of a molecule in the DFT code, with the learned potential PET-MAD choosing the steps (9 atoms): 39 s on 8 vCPUs (AMD EPYC).", "r²SCAN+rVV10 single point of a molecule in the DFT code, with a search for lower electronic states (9 atoms): 37 s on 8 vCPUs (AMD EPYC).", "rev-vdW-DF2 single point of a molecule in the DFT code, with a search for lower electronic states (9 atoms): 30 s on 8 vCPUs (Intel Xeon).", "optB88-vdW single point of a molecule in the DFT code, with a search for lower electronic states (9 atoms): 24 s on 8 vCPUs (Intel Xeon).", "HSE06-D3(BJ) single point of a molecule in the DFT code, with a search for lower electronic states (9 atoms): 23 s on 8 vCPUs (Intel Xeon).", "ωB97M-V single point of a molecule in the DFT code, with a search for lower electronic states (9 atoms): 86 s on 8 vCPUs (Intel Xeon).", "rev-vdW-DF2 single point, with a search for lower electronic states (147 atoms): 107 s on 16 vCPUs (Intel Xeon).", "optB88-vdW single point, with a search for lower electronic states (147 atoms): 76 s on 16 vCPUs (AMD EPYC).", "HSE06-D3(BJ) single point, with a search for lower electronic states (147 atoms): 23 s on one H200.", "ωB97M-V single point, with a search for lower electronic states (147 atoms): 48 s on one H200.", "rev-vdW-DF2 single points on 3 structures in the DFT code, with a search for lower electronic states (147 atoms): 259 s on 16 vCPUs (AMD EPYC).", "optB88-vdW single points on 3 structures in the DFT code, with a search for lower electronic states (147 atoms): 291 s on 16 vCPUs (AMD EPYC).", "HSE06-D3(BJ) single points on 3 structures in the DFT code, with a search for lower electronic states (147 atoms): 69 s on one H200.", "ωB97M-V single points on 3 structures in the DFT code, with a search for lower electronic states (147 atoms): 130 s on one H200.", "r²SCAN+rVV10 force constants by finite differences in the DFT code, 5 runs (138 to 147 atoms): 177 to 1,742 s each on 16 vCPUs (AMD EPYC, Intel Xeon).", "r²SCAN+rVV10 force constants by finite differences in the DFT code (9 atoms): 274 s on 8 vCPUs (Intel Xeon)."]}